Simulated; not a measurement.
{"formula": "NaAg2SbCl8", "space_group": "P-1", "property": "electric field gradients and quadrupole couplings", "method": {"name": "r²SCAN+rVV10", "program": "dft", "known_error": "In our tests on 74 crystals, 83 quadrupole couplings of various elements lay typically 10% from the measured ones, and within 25% four times in five, though small ones can be far off."}, "notes": ["The gradients are for atoms at rest. Vzz is the tensor's principal value of largest size. A coupling is the size of eQVzz/h, for the isotope's tabulated quadrupole moment Q (Stone, IAEA, INDC(NDS)-0833, 2021). A site's number counts its element's sites in the structure's order.", "Spin–orbit coupling is left out, which can move the gradients at and beside Sb. In our tests it moved some heavy elements' by next to nothing, and Bi's in Bi₂Se₃ by over half.", "The remaining notes are on the crystal's structure and ground state.", "r²SCAN+rVV10 puts Cu's and Ag's filled d levels too high, so such a compound's gap is typically 1 to 2 eV too narrow, and can close."], "caution": "Some of these results are doubtful; see the notes after them.", "structure": {"cell": {"a": 6.24, "b": 5.956, "c": 8.112, "alpha": 84.84, "beta": 93.96, "gamma": 88.63}, "sites": [["Na", "1a", 0, 0, 0], ["Ag", "2i", 0.439, 0.5971, 0.7813], ["Sb", "1b", 0, 0, 0.5], ["Cl", "2i", 0.136, 0.2507, 0.2828], ["Cl", "2i", 0.1905, 0.1981, 0.708], ["Cl", "2i", 0.3125, 0.7491, 0.492], ["Cl", "2i", 0.3361, 0.7238, 0.0538]], "relaxed_in": "r²SCAN+rVV10", "starting_structure": "a calculated one from the Alexandria database"}, "values": {"sites": {"Na": {"Vzz_1e21_V_per_m2": -1.45, "asymmetry": 0.41, "isotope": "23Na", "quadrupole_coupling_size_MHz": 3.64, "highest_NQR_line_MHz": 1.87}, "Ag": {"Vzz_1e21_V_per_m2": 9.78, "asymmetry": 0.5}, "Sb": {"Vzz_1e21_V_per_m2": 2.49, "asymmetry": 0.93, "isotope": "121Sb", "quadrupole_coupling_size_MHz": 32.7, "highest_NQR_line_MHz": 8.75}, "Cl1": {"Vzz_1e21_V_per_m2": 23.8, "asymmetry": 0.09, "Vzz_axis": "towards a neighbouring Sb", "isotope": "35Cl", "quadrupole_coupling_size_MHz": 47.0, "highest_NQR_line_MHz": 23.5}, "Cl2": {"Vzz_1e21_V_per_m2": 25.1, "asymmetry": 0.14, "Vzz_axis": "towards a neighbouring Sb", "isotope": "35Cl", "quadrupole_coupling_size_MHz": 49.5, "highest_NQR_line_MHz": 24.8}, "Cl3": {"Vzz_1e21_V_per_m2": 22.0, "asymmetry": 0.47, "Vzz_axis": "towards a neighbouring Sb", "isotope": "35Cl", "quadrupole_coupling_size_MHz": 43.4, "highest_NQR_line_MHz": 22.5}, "Cl4": {"Vzz_1e21_V_per_m2": -7.63, "asymmetry": 0.33, "Vzz_axis": "at 88° to its shortest bond (to Ag)", "isotope": "35Cl", "quadrupole_coupling_size_MHz": 15.1, "highest_NQR_line_MHz": 7.68}}}, "ground_state": {"method": "r²SCAN+rVV10", "program": "dft", "energy_above_hull_meV_per_atom": 59, "magnetic_order": "none"}, "notes_on_the_results": {"notes": ["By Löwdin's projections, Cl1's p orbital along the axis of Vzz holds 1.52 electrons, and the two across it 1.94 each on average; Cl2's p orbital along the axis of Vzz holds 1.52 electrons, and the two across it 1.94 each on average; Cl3's p orbital along the axis of Vzz holds 1.54 electrons, and the two across it 1.92 each on average. These counts move charge from anions to cations, so they compare only between sites with like neighbours, and to about 0.03 electron. In our tests such counts followed large changes of a gradient, but not always those of about 10%.", "Where the asymmetry is near 1, Vzz's sign and axis say little.", "The remaining notes are on the crystal's structure and ground state.", "The crystal's relaxation moved far from the starting structure."]}, "run_times": {"this_property": ["r²SCAN+rVV10 single point with electric field gradients (12 atoms, 144 k-points): 15 s on 16 vCPUs (Intel Xeon).", "r²SCAN+rVV10 single point (12 atoms, 144 k-points): 29 s on 16 vCPUs (Intel Xeon).", "Together these used 12 vCPU-minutes."]}}